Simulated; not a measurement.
{"formula": "CoPd4Pt5", "space_group": "P4/mmm", "property": "orbital make-up of the electronic states", "method": {"name": "r²SCAN, with Löwdin's projections of the states", "program": "our DFT code", "known_error": "In our tests on 61 crystals, our DFT code and VASP agreed within 0.05 eV on a centre and 1 point on a share nine times in ten, but another choice of orbitals often changes a share by 10 to 60% of itself, and typically moves a centre by 0.1 eV, or by 0.3 for an early metal's d and 0.7 for a metal's p."}, "notes": ["Our DFT code projects the states on free atoms' orbitals, made orthogonal by Löwdin's method, and our own script averages over energy, so counts and shares are approximate.", "A shell's centre is the mean energy of the middle 80% of its filled states, over all its element's atoms, and its marks are the means around their 10% and 90% points. Its count includes its share of the bonds, so a formally empty shell has one too.", "Energies are from the Fermi level, and states are counted down to −12 eV. A shell may have gaps between its marks, so its centre is a mean and needn't be a level. Weight in a distant band can pull a mark far out, and the centre too.", "Densities of states are of both spins, and are converged to about 5%, except beside narrow peaks and in dips. Those at the Fermi level are averaged over about 0.1 eV, so beside a steep edge they take in its tail.", "The rest of the states lies in shells that aren't named, such as most elements' outer s, or in no orbital, as between the atoms. Most metals' empty p shells aren't projected on, so their neighbours' counts and shares take in part of that weight.", "These states are calculated without spin–orbit coupling, which would split Pt 5d.", "The remaining notes are on the crystal's structure and ground state.", "r²SCAN puts the magnetic metals Cr, Fe and Co too low in energy beside many of their compounds, so one that has been made can seem unstable, most of all where that element is among its competing phases.", "r²SCAN can give a metal moments that are too large, or that the real one lacks, and can choose the wrong order."], "structure": {"cell": {"a": 2.742, "c": 19.604}, "sites": [["Co", "1a", 0, 0, 0], ["Pd", "2g", 0, 0, 0.1943], ["Pd", "2g", 0, 0, 0.3983], ["Pt", "1d", 0.5, 0.5, 0.5], ["Pt", "2h", 0.5, 0.5, 0.0903], ["Pt", "2h", 0.5, 0.5, 0.2968]], "relaxed_in": "r²SCAN", "starting_structure": "a calculated one from the Alexandria database"}, "values": {"filled_shells": {"Co 3d": {"electrons_per_atom": 7.6, "centre_eV": -2.87, "lower_mark_eV": -5.3, "upper_mark_eV": -0.6}, "Pd 4d": {"electrons_per_atom": 9.2, "centre_eV": -2.78, "lower_mark_eV": -5.3, "upper_mark_eV": -0.6}, "Pt 5d": {"electrons_per_atom": 9.0, "centre_eV": -3.25, "lower_mark_eV": -5.6, "upper_mark_eV": -0.7}}, "states_at_the_fermi_level_per_eV_per_atom": 1.32, "mean_states_per_eV_per_atom_in_ranges_from_the_fermi_level": {"−1.5 to 0 eV": 1.48, "−0.3 to 0 eV": 1.49, "0 to 0.3 eV": 1.01, "0 to 1.5 eV": 0.61}, "shares_at_the_fermi_level_percent": {"Pt 5d": 46, "Pd 4d": 39, "Co 3d": 9, "the rest": 6}, "states_at_the_fermi_level_per_eV_per_atom_of_its_element": {"Co 3d": 1.22, "Pd 4d": 1.29, "Pt 5d": 1.2}}, "ground_state": {"method": "r²SCAN", "program": "our DFT code", "energy_above_hull_meV_per_atom": 10, "magnetic_order": "ferromagnetic"}, "notes_on_the_results": {"notes": ["Within 1.5 eV of the Fermi level the density of states, per eV and atom and averaged over about 0.1 eV, is highest (1.63) at −0.35 eV. Within 1.5 eV of the Fermi level it is lowest (0.28) at the upper end of that range."]}, "run_times": {"this_property": ["Our DFT code, r²SCAN single point with density of states (10 atoms, 507 k-points, 2,304-point k-mesh for the density of states, spin-polarised): 57 s on 16 vCPUs (AMD EPYC)."]}}